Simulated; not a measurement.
{"property": "core-level binding energies and their shifts (XPS)", "surface": "Mo(110), with half a layer of O in threefold hollows (2×1)", "species": "AlMe2Cl (chlorodimethylaluminium), after a reaction on the surface. It is split into CH3AlCl (bonded to the surface's Mo and O) and CH3 (bonded to the surface's Mo). Within the adsorbate 1 Al–C bond opened.", "structure_from": "r²SCAN+rVV10 in our DFT code relaxed it, after a search with a learned potential. That search was for the whole adsorbate and met this product on the way, so other products may lie lower, and the barrier to it wasn't calculated. In that functional it lies at -2.75 eV from the clean slab and the free adsorbate.", "series": ["Core levels of the products of the adsorption of the methylaluminium chlorides on Mo(110), with half a layer of O in threefold hollows (2×1), changing the number of Cl", "Core levels of the products of the adsorption of compounds of Al on Mo(110), with half a layer of O in threefold hollows (2×1), changing the ligands", "Core levels of the products of the adsorption of AlMe2Cl on metals with adsorbed O, changing the metal, with its usual cover of O", "Core levels of the products of the adsorption of AlMe2Cl on the metals, nitrides and oxides that meet in selective deposition, changing the surface"], "slab": "The slab was cut from the bulk crystal, with 4 atomic layers. The lowest 2 are held at the bulk's places. Here its cell has 64 Mo, 8 O, Al, 2 C, 6 H and Cl in all, on 1.12 nm², which makes 0.89 of the added species per nm². The pattern of O is borrowed from W(110).", "definition": "A binding energy is the energy that takes one electron out of that atom's core shell, with the other electrons relaxed and the nuclei held, as in the main line of an X-ray photoelectron spectrum (XPS). It counts from the Fermi level. For a shift from a gas, the clean face's work function is added. A shift is this line less the other, so that a positive one is a higher binding energy. Its initial-state part is the change in the depth of the shell's Kohn–Sham level without a hole, and its final-state part is the rest, which is negative where the hole is better screened. Satellites, multiplets and vibrations are left out.", "method": "Plane-wave PAW DFT in VASP 6.6.1, in r²SCAN, RPBE and PBEsol, all on that one structure, with a cutoff of 450 eV, real-space projectors, Gaussian smearing of 0.15 eV, a Γ-centred 3×3 mesh, and the Coulomb kernel cut off across the vacuum. The PAW files are Mo_sv, O, Al_GW, C, H and Cl_GW. Each energy is the difference of two self-consistent total energies, with and without the hole (ΔSCF). The hole is spherical and has no spin, and the rest of the core is frozen. The runs have no spin. The electron goes to the Fermi level. Our own classical correction, for a charge and its mirror image with the calculated dipole, takes out the repulsion of the hole's periodic images. Charges are Bader's, from critic2, and count the hole's own. They're only a rough guide to a shift, since a hole makes its atom's basin swell, and the border between two atoms of one element moves easily. So a species' gain of Bader electrons overstates what the hole draws from the slab, most of all where its atom is bonded to the surface. A bond here is a distance within about 0.4 Å of the sum of two covalent radii. For H that is 0.3 Å, so a line's fragment may be named without an H that bridges to the surface.", "scale": "The calculation gives only differences, so each functional is made to match one measured line of each element, which no shift depends on: Al 2p3/2 at 72.7 eV from the Fermi level in aluminium (as given by Preobrajenski et al., 2021); Cl 2p3/2 at 207.39 eV in HCl gas (as given by Beach, 1985); C 1s at 290.84 eV in CH4 gas (as given by Wang and Chong, 2025); Mo 3d5/2 at 227.9 eV from the Fermi level in molybdenum (as given by the X-Ray Data Booklet); O 1s at 539.9 eV in H2O gas (as given by Ozaki et al., 2016).", "known_errors": "Our lab check was on faces of metals, clean and with atoms or small molecules. r²SCAN missed 19 measured shifts of the substrate's own top atoms by 0.07 eV on average, or 20% of their mean size (RPBE by 0.06 eV and PBEsol by 0.06 eV), and by 0.1 at most, and had the right sign in 15 of the 15 of 0.2 eV or more. It missed 34 binding energies by 0.20 eV on average, or 0.05% (RPBE by 0.26 eV and PBEsol by 0.27 eV), and by 0.7 at most. In a change of those from one species or surface to another it missed by 0.29 eV, or 23% of the changes' mean size. That met our own marks. It had no case like this one, with such a species on this sort of substrate, so these values' errors may be larger. The scale of Al is set in a metallic crystal, and carries over to other materials less well. On such scales r²SCAN's binding energies of gases were off from measurements by -0.1 to +0.1 eV for Sn, -1.2 to -0.3 eV for Ti, -1.1 to -0.3 eV for Cr, +0.3 to +0.4 eV for Fe and +0.2 to +0.9 eV for Co (at most 0.3%), and no other element was tested. A distance between such a line and another element's has that error too, and shifts between like compounds should be surer. On the molecules by which we chose the PAW files, r²SCAN's shifts differed on average from those of all-electron PySCF, whose whole core relaxes, by 0.15 eV for Al (6%; 6 molecules; 0.09 eV in the final-state part alone), 0.09 eV for Cl (3%; 7 molecules; 0.03 eV in the final-state part alone), 0.05 eV for C (1%; 10 molecules; 0.03 eV in the final-state part alone), 0.17 eV for Mo (3%; 4 molecules; 0.04 eV in the final-state part alone) and 0.03 eV for O (2%; 8 molecules; 0.05 eV in the final-state part alone). In tests on Al, Cu or Ru, a line moved by 0.02 eV on average and 0.07 at most with the holes twice as far apart, at the same coverage (6 holes, in PBEsol); by 0.01 eV on average and 0.02 at most with a finer k-mesh (6 holes, in PBEsol); by 0.04 eV on average and 0.14 at most with a cutoff of 600 eV and exact projectors (6 holes, in r²SCAN). At the top of a tall species the holes' distance moved one by 0.11 eV. No thicker slab of a metal was tested. No shift of a surface species from a free molecule was checked against measurements, and such a one also has the error of the face's vacuum level. The lines are for this coverage, and include the field of the species in the other cells. In three PBEsol tests outside metals, a quarter of the coverage moved a line by 0.14 to 0.37 eV, or 14 to 27% of the species' change to the vacuum level. A line also depends on its structure: bonds 0.02 Å shorter moved one molecule's Hf 4f by 0.22 eV.", "substrate": {"about": "Its own lines are of a hole in a supercell of 64 atoms of the bulk crystal, at the slab's calculated lattice. The scales' crystals have lattices of their own, so even a pure metal's line can differ a little from the one that sets its scale.", "binding_energy_eV": {"Mo 3d5/2": {"r²SCAN": 227.9, "RPBE": 227.9, "PBEsol": 227.9}}, "clean_face's_work_function_eV": {"r²SCAN": 5.09, "RPBE": 4.9, "PBEsol": 5.16}, "work_function_with_the_species_in_r²SCAN_eV": 4.55}, "lines": [{"line": "Al 2p3/2", "atom": "Al1", "which_is": "Al in CH3AlCl, bonded to C and Cl, and to 2 O of the surface", "atoms_like_it_with_itself": 1, "bond_lengths_ang": {"C": [1.92], "Cl": [2.21], "surface O": [1.81, 1.82]}, "height_over_the_clean_face's_outermost_heavy_atom_ang": 1.4, "binding_energy_eV": {"r²SCAN": 74.3, "RPBE": 74.26, "PBEsol": 74.14}, "shifts": [{"from": "free AlMe2Cl's Al bonded to 2 C and Cl", "eV": {"r²SCAN": -1.06, "RPBE": -1.18, "PBEsol": -1.08}, "initial-state_part_in_r²SCAN_eV": 1.1, "final-state_part_in_r²SCAN_eV": -2.16}], "in_r²SCAN": {"bader_charge_without_and_with_the_hole_e": [2.37, 2.6], "species'_gain_of_bader_electrons_with_the_hole": 0.49, "correction_for_the_hole's_images_already_included_eV": -0.06}}, {"line": "Cl 2p3/2", "atom": "Cl2", "which_is": "Cl in CH3AlCl, bonded to Al, and to Mo of the surface", "atoms_like_it_with_itself": 1, "bond_lengths_ang": {"Al": [2.21], "surface Mo": [2.78]}, "height_over_the_clean_face's_outermost_heavy_atom_ang": 1.5, "binding_energy_eV": {"r²SCAN": 199.33, "RPBE": 199.33, "PBEsol": 199.31}, "shifts": [{"from": "free AlMe2Cl's Cl bonded to Al", "eV": {"r²SCAN": -0.93, "RPBE": -1.06, "PBEsol": -0.9}, "initial-state_part_in_r²SCAN_eV": 1.68, "final-state_part_in_r²SCAN_eV": -2.61}], "in_r²SCAN": {"bader_charge_without_and_with_the_hole_e": [-0.77, -0.09], "species'_gain_of_bader_electrons_with_the_hole": 0.35, "correction_for_the_hole's_images_already_included_eV": -0.05}}, {"line": "C 1s", "atom": "C3", "which_is": "C in CH3, bonded to 3 H, and to 3 Mo of the surface", "atoms_like_it_with_itself": 1, "bond_lengths_ang": {"H": [1.1, 1.1, 1.1], "surface Mo": [2.27, 2.45, 2.66]}, "height_over_the_clean_face's_outermost_heavy_atom_ang": 0.7, "binding_energy_eV": {"r²SCAN": 283.73, "RPBE": 283.82, "PBEsol": 283.88}, "shifts": [{"from": "free AlMe2Cl's C bonded to 3 H and Al", "eV": {"r²SCAN": -1.08, "RPBE": -1.16, "PBEsol": -0.96}, "initial-state_part_in_r²SCAN_eV": 1.95, "final-state_part_in_r²SCAN_eV": -3.03}], "in_r²SCAN": {"bader_charge_without_and_with_the_hole_e": [-0.55, -1.25], "species'_gain_of_bader_electrons_with_the_hole": 0.56, "correction_for_the_hole's_images_already_included_eV": -0.01}}, {"line": "C 1s", "atom": "C4", "which_is": "C in CH3AlCl, bonded to 3 H and Al", "atoms_like_it_with_itself": 1, "bond_lengths_ang": {"H": [1.09, 1.09, 1.09], "Al": [1.92]}, "height_over_the_clean_face's_outermost_heavy_atom_ang": 3.0, "doubt": "With a hole in every cell the work function is under 2 eV, so the species probably draws too many electrons. In one such test, putting the holes twice as far apart cut those by 30%, and the line by 0.11 eV.", "binding_energy_eV": {"r²SCAN": 284.04, "RPBE": 284.18, "PBEsol": 284.11}, "shifts": [{"from": "free AlMe2Cl's C bonded to 3 H and Al", "eV": {"r²SCAN": -0.78, "RPBE": -0.8, "PBEsol": -0.73}, "initial-state_part_in_r²SCAN_eV": 0.65, "final-state_part_in_r²SCAN_eV": -1.43}], "in_r²SCAN": {"bader_charge_without_and_with_the_hole_e": [-0.73, -1.36], "species'_gain_of_bader_electrons_with_the_hole": 0.31, "correction_for_the_hole's_images_already_included_eV": -0.29}}, {"line": "Mo 3d5/2", "atom": "Mo5", "which_is": "surface Mo bonded to O and 10 Mo, and to C of the species", "atoms_like_it_with_itself": 2, "bond_lengths_ang": {"O": [2.23], "Mo": "2.59 to 3.26", "species C": [2.66]}, "height_over_the_clean_face's_outermost_heavy_atom_ang": -1.1, "binding_energy_eV": {"r²SCAN": 227.98, "RPBE": 227.95, "PBEsol": 227.96}, "shifts": [{"from": "the substrate's own line", "eV": {"r²SCAN": 0.09, "RPBE": 0.05, "PBEsol": 0.06}, "initial-state_part_in_r²SCAN_eV": 0.28, "final-state_part_in_r²SCAN_eV": -0.19}], "in_r²SCAN": {"bader_charge_without_and_with_the_hole_e": [0.37, -0.05], "correction_for_the_hole's_images_already_included_eV": 0.0}}, {"line": "O 1s", "atom": "O6", "which_is": "surface O bonded to 3 Mo, and to Al of the species", "atoms_like_it_with_itself": 2, "bond_lengths_ang": {"Mo": [2.07, 2.11, 2.3], "species Al": [1.81]}, "height_over_the_clean_face's_outermost_heavy_atom_ang": 0.2, "binding_energy_eV": {"r²SCAN": 530.94, "RPBE": 530.95, "PBEsol": 531.17}, "in_r²SCAN": {"bader_charge_without_and_with_the_hole_e": [-1.35, -0.88], "correction_for_the_hole's_images_already_included_eV": -0.01}}, {"line": "Mo 3d5/2", "atom": "Mo7", "which_is": "surface Mo bonded to O and 10 Mo, and to Cl of the species", "atoms_like_it_with_itself": 1, "bond_lengths_ang": {"O": [2.3], "Mo": "2.56 to 3.23", "species Cl": [2.78]}, "height_over_the_clean_face's_outermost_heavy_atom_ang": -1.1, "binding_energy_eV": {"r²SCAN": 227.9, "RPBE": 227.87, "PBEsol": 227.88}, "shifts": [{"from": "the substrate's own line", "eV": {"r²SCAN": 0.01, "RPBE": -0.02, "PBEsol": -0.01}, "initial-state_part_in_r²SCAN_eV": 0.19, "final-state_part_in_r²SCAN_eV": -0.18}], "in_r²SCAN": {"bader_charge_without_and_with_the_hole_e": [0.3, -0.13], "correction_for_the_hole's_images_already_included_eV": 0.0}}, {"line": "Mo 3d5/2", "atom": "Mo8", "which_is": "surface Mo bonded to 2 O and 10 Mo, and to C of the species", "atoms_like_it_with_itself": 1, "bond_lengths_ang": {"O": [2.06, 2.08], "Mo": "2.61 to 3.17", "species C": [2.45]}, "height_over_the_clean_face's_outermost_heavy_atom_ang": -1.1, "binding_energy_eV": {"r²SCAN": 228.35, "RPBE": 228.31, "PBEsol": 228.31}, "shifts": [{"from": "the substrate's own line", "eV": {"r²SCAN": 0.46, "RPBE": 0.41, "PBEsol": 0.41}, "initial-state_part_in_r²SCAN_eV": 0.55, "final-state_part_in_r²SCAN_eV": -0.09}], "in_r²SCAN": {"bader_charge_without_and_with_the_hole_e": [0.75, 0.28], "correction_for_the_hole's_images_already_included_eV": 0.0}}], "agreement_of_the_functionals": {"shifts_whose_sign_they_agree_on": 5, "shifts_whose_sign_they_disagree_on": 0, "other_shifts_within_0.1_eV_of_zero_in_one_or_more": 2, "their_mean_span": "0.09 eV, or 15% of the shifts' mean size"}, "clean_face's_top_atoms'_binding_energies_in_r²SCAN_eV": ["O bonded to 3 Mo, 0.0 Å deep: 530.12", "Mo bonded to 2 O and 10 Mo, 1.1 Å deep: 228.29", "Mo bonded to O and 10 Mo, 1.2 Å deep: 228.05", "Mo bonded to 14 Mo, 3.4 Å deep: 228.01"], "structure": {"about": "In Å, with z along the outward normal. The atoms with lines are numbered, and the rest of the species and the slab's nearest atoms follow.", "cell_ang": [[10.891, 0.0, 0.0], [-3.63, 10.268, 0.0], [0.0, 0.0, 22.0]], "atoms": ["Al1 0.00 0.00 0.00", "Cl2 -2.17 -0.37 0.11", "C3 -1.13 -4.06 -0.68", "C4 1.02 0.23 1.61", "Mo5 -0.94 -2.18 -2.56", "O6 -0.17 1.28 -1.26", "Mo7 -1.86 0.40 -2.54", "Mo8 -2.58 -4.77 -2.52", "H 0.62 1.05 2.23", "H 2.06 0.47 1.39", "H 1.01 -0.67 2.23", "H -0.38 -4.64 -0.11", "H -2.11 -4.39 -0.30", "H -1.03 -3.02 -0.33", "O 0.57 -1.20 -1.24", "O -4.07 -3.85 -1.43", "Mo 1.08 0.37 -2.63", "O -3.10 -6.46 -1.41", "Mo 0.15 2.92 -2.56", "Mo 0.03 -4.73 -2.52", "O 1.54 -3.82 -1.39", "Mo -4.42 0.34 -2.56", "Mo -3.53 -2.23 -2.58", "Mo -1.70 -3.48 -4.78", "Mo -2.60 -0.89 -4.79", "Mo 0.11 -0.90 -4.74", "Mo -1.67 -7.36 -2.54", "Mo -2.69 3.01 -2.60", "Mo -0.78 1.66 -4.74", "Mo -3.51 -6.05 -4.77", "O -1.25 3.84 -1.42", "Mo -5.43 -4.69 -2.63", "Mo 1.96 -2.20 -2.52", "Mo -3.51 1.67 -4.80", "Mo -4.50 -7.20 -2.64", "Mo -0.79 -6.03 -4.79", "Mo -4.41 -3.47 -4.76", "Mo 1.02 -3.46 -4.72"]}, "run_times": ["the ground state of a slab in VASP, in PBEsol and then RPBE and then r²SCAN (82 atoms): 2,872 s on 16 vCPUs (AMD EPYC).", "a core hole of a slab in VASP, in PBEsol and then RPBE and then r²SCAN, 8 runs (82 atoms): 2,497 to 4,830 s each on 16 vCPUs (AMD EPYC, Intel Xeon)."]}